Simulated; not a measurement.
{"formula": "Ti2NbAuN", "space_group": "P4/mmm", "property": "optical response and colour of a metal", "method": {"name": "r²SCAN", "program": "dft", "known_error": "In our tests on 21 metals, its reflectance near 633 nm missed the measured one by 4 percentage points in the median, but by 19 to 28 in copper, TiN and AuAl₂, and in an earlier test by 38 in VN."}, "notes": ["The spectrum is that of independent particles, without local fields or spin–orbit coupling. The free electrons' damping isn't calculated, but taken as 0.1 eV. The transitions between bands are smeared by 0.1 eV, and their lifetimes, which would smooth peaks and dips, are left out.", "A reflectance is a flat surface's at normal incidence, and the colour is that of its mirror reflection in daylight. They and ε are means over polarisations. The film is free-standing and has that mean ε, and the sunlight is AM1.5G. The sphere is far smaller than the wavelength, and a value for a range is a mean over photon energy.", "The lowest plasmon is taken as the first energy at which ε₁ rises through zero with an ε₂ under 2, or under 5 if that zero is sharp. The strongest peak of energy loss can lie far higher. Over 8 eV ε₁ often grazes zero, so the plasmon can be many eV wide, and another zero could have counted. Its energy hasn't been tested against measurement.", "The remaining notes are on the crystal's structure and ground state.", "r²SCAN can give a metal moments that are too large, or that the real one lacks, and can choose the wrong order."], "caution": "Some of these results are doubtful; see the notes after them.", "structure": {"cell": {"a": 4.123, "c": 4.248}, "sites": [["Ti", "2e", 0, 0.5, 0.5], ["Nb", "1a", 0, 0, 0], ["Au", "1c", 0.5, 0.5, 0], ["N", "1b", 0, 0, 0.5]], "relaxed_in": "r²SCAN", "starting_structure": "a calculated one from the Alexandria database"}, "values": {"unscreened_plasma_energy_of_free_electrons_eV": 2.39, "least_unscreened_plasma_energy_over_polarisations_eV": 2.22, "polarisation_of_plasmon_and_onset": "along c", "lowest_plasmon_eV": 13.27, "interband_onset_eV": null, "reflectance_percent": {"450 nm": 54, "550 nm": 56, "633 nm": 58, "650 nm": 57}, "permittivity_at_633_nm": {"ε1": 2.2, "ε2": 28}, "interband_ε2": {"0.5 eV": 50, "0.75 eV": 46, "1 eV": 39, "1.25 eV": 29, "1.5 eV": 27, "2 eV": 27, "3 eV": 11, "5 eV": 6.4}, "colour_CIELAB": {"L*": 80, "a*": 0, "b*": 3, "C*": 3}, "sunlight_absorbed_by_an_opaque_piece_percent": 43, "daylight_through_a_10_nm_film_percent": 19, "width_of_hyperbolic_range_eV": 0.0, "absorption_of_a_small_sphere_in_water_um2_per_um3": {"400 to 700 nm": 15, "700 to 1350 nm": 4.2}, "mean_interband_ε2_from_800_to_2500_nm": 38}, "ground_state": {"method": "r²SCAN", "program": "dft", "energy_above_hull_meV_per_atom": 62, "magnetic_order": "ferrimagnetic", "kind_of_order_is_decided_in_this_method": false}, "notes_on_the_results": {"notes": ["The free electrons' plasma energy is 2.39 eV (2.2 across c and 2.7 along c). The plasmon is given for light polarised along c, where the crystal conducts best. That polarisation's ε₁ first rises through zero at 0.29 eV, but with an ε₂ of 93 that is too damped to count as a plasmon. The lowest zero that is sharp, or has little loss, is the plasmon at 13.27 eV.", "Up to 8 eV, the mean ε₂ of the transitions between bands has a local peak of 12 at 6.1 eV. For light polarised along c, the ε₂ of the transitions between bands is already over 1 at 0.3 eV, the lowest energy that is looked at, so no onset is given. A clear window, in which it stays under 1 just above the plasmon, is looked for only where the plasmon lies under 5 eV.", "At 633 nm, by axis, ε is 3.7 + 29i across c and −0.82 + 24i along c.", "Between 0.5 and 5 eV, a small sphere of it in water absorbs with its most prominent peak at 4.76 eV, where its cross-section for each volume is 53 μm² per μm³ and ε is 0.47 + 7.1i for the polarisation that absorbs most. The sphere's plasmon needs ε₁ near −3.5 and a small ε₂.", "From 3.11 eV to 3.52 eV, ε₁ is negative for one polarisation and positive for another, and that is the widest of several such stretches. But to count as hyperbolic it has to be larger in size than ε₂ in both, and no such range is 0.05 eV wide. Within that stretch it comes nearest at 3.36 eV, where ε is −1.0 + 11i across c and 4.3 + 11i along c.", "r²SCAN puts the filled d bands of Au too high, so any transitions from them begin too low, in a true metal by some tenths of an eV. These are the figures of the magnetic order that is given, and can change much with that order. The plasma energy and colour can be far off if the moments are false. Its magnetic order, with its orbitals, has less symmetry than the structure, and so adds to any difference between polarisations. Domains, or warmth, would average that part out.", "The remaining notes are on the crystal's structure and ground state.", "The magnetic order is undecided, since the lowest states are too close to rank with confidence."]}, "run_times": {"this_property": ["r²SCAN single point with independent-particle optics (10 atoms, 576 k-points, 138 bands, k·p interpolation between the k-points, spin-polarised): 2.4 min on 4 vCPUs (AMD EPYC)."]}}